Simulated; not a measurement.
{"material": "amorphous Nd₀.₅Zn₀.₅O₀.₉₁N₀.₂₃ on monolayer WSe₂", "family": "amorphous insulators on monolayer channels", "design": {"channel": "WSe2", "host": "Zn", "guest": "Nd", "share": 0.5, "nitrogen": 0.2}, "what": "one periodic stack of amorphous Nd₀.₅Zn₀.₅O₀.₉₁N₀.₂₃ and monolayer WSe₂, with two interfaces", "formula": "Nd31W12Zn31H8N15O59Se24", "method": "A stack is periodic, with one perfect trigonal prismatic sheet of 12 formula units between the two faces of a film of the insulator. The film was melted and quenched alone by the learned potential PET-MAD, with every mass set to 25 u, and four hydrogens on each face, which extra anions balance (two H₂O in an oxide). Restraints kept it within 21 Å, the anions apart, and each hydrogen on an anion near its face. That potential, with D3's dispersion, laid the sheet on the film and set the stack's height. Then r²SCAN+rVV10 relaxed its atoms for up to about eight steps at Γ, and r²SCAN at one other k-point lined up the sheet and the film's middle by the potentials at their atoms. The insulator's edges are medians over 5 cells of the glass alone, which PET-MAD quenched and r²SCAN relaxed. They are from PBE0 with 1/ε∞ of exact exchange, in one snapshot of PET-MAD's zero-point and 300 K vibrations. The sheet is cut from the 2H crystal, as r²SCAN+rVV10 relaxes that. Its edges are the free sheet's in HSE06, each moved as spin–orbit coupling moves r²SCAN's. The code is our DFT code, but for the crystal, the spin–orbit shifts and the glass's ε∞, which are VASP's.", "check_against_measurements": {"summary": "This method failed its check, against 20 barriers for holes by photoemission on MoS₂ and WS₂ of one or more layers. A change of insulator was 1.31 eV off (root mean square), where 0.5 was allowed and predicting no change gives 1.28. The values were 1.0 eV off, and the worst, one each of TiO₂ and ZnO, 2.5 eV. Three changes of channel on silica were 0.95 eV off, against 0.57. Six conduction edges by internal photoemission were from 0.4 eV too low to 1.4 eV too high. These figures are from before hydrogen was tethered to the anions in the melt. The channel's gap, which the barrier for electrons subtracts, is unchecked, as are the density, the permittivity and the bonds.", "properties": {}}, "known_limit": "Where our DFT code holds a lanthanide's 4f shell in the core, it uses pslibrary's PAW files with an added f projector. That projector was set by agreement with VASP, so a repeat in VASP isn't wholly independent.", "caveats": ["The barriers rest on the dipoles of the film's faces, which the potential and the assumed amount of hydrogen set, and the standard errors leave that out. The potential feels no long-range field, and nothing keeps a film unpolarised. So a stack's barriers are for the film's middle, between faces whose own can differ by 2 eV. An insulator that is grown on a sheet may meet it quite differently, and its screening of the sheet's gap isn't included.", "A stack has a gap if r²SCAN gives it over 0.3 eV at its one k-point. The others are averaged in, and the mean is unsound if they are the majority.", "The learned potential treated Nd as La. DFT has Nd with its 4f shell in the core, so the edges leave out any 4f levels.", "By our own rule, a cell is partly crystallised if its cations' strongest Bragg peak is over half a perfect crystal's. Glassy ones have 0.15 to 0.4 of it, and some lie between.", "The hybrid's gaps of these glasses can miss those of real films by about 2 eV either way. Silica's is 9.9 eV against a measured 8.9 (Afanas'ev and Stesmans, 2000).", "The quick quench leaves defects in some films, such as molecules of water, or silicon with under four anions."], "this_stack": {"electron_barrier_ev": 1.48, "hole_barrier_ev": -0.099, "r2scan_gap_at_one_k_point_ev": 1.091}, "mean_of_all_stacks": {"electron_barrier_ev": 1.519, "hole_barrier_ev": -0.146, "percent_with_a_gap": 81.25}, "partly_crystallised": false, "strongest_bragg_peak_of_the_cations": 0.162, "closest_pair_across_without_hydrogen": {"atoms": "Se–O", "angstrom": 2.94}, "hydrogens_on_no_anion": 0, "oxygens_with_two_or_more_hydrogens": 0, "quench_ps": 15.9, "structure_from_learned_potential": {"lattice_angstrom": [[11.424, 0.0, 0.0], [-5.712, 9.894, 0.0], [0.0, 0.0, 26.986]], "sites_fractional": [["W", 0.1688, 0.6858, 0.0618], ["Se", 0.8363, 0.3544, 0.9996], ["Se", 0.8347, 0.3512, 0.1234], ["W", 0.3337, 0.0204, 0.0602], ["Se", 0.0022, 0.6858, 0.0011], ["Se", 0.0025, 0.6867, 0.1238], ["W", 0.1694, 0.1865, 0.0611], ["Se", 0.8347, 0.8504, 0.9998], ["Se", 0.8366, 0.8543, 0.1239], ["W", 0.3337, 0.5172, 0.0626], ["Se", 0.0019, 0.1869, 0.9999], ["Se", 0.002, 0.1854, 0.1222], ["W", 0.5037, 0.8544, 0.0612], ["Se", 0.1699, 0.5202, 0.0003], ["Se", 0.1679, 0.5195, 0.1239], ["W", 0.5006, 0.3538, 0.0617], ["Se", 0.1663, 0.0187, 0.9991], ["Se", 0.169, 0.0199, 0.1231], ["W", 0.6709, 0.686, 0.063], ["Se", 0.3353, 0.3537, 0.9993], ["Se", 0.334, 0.3513, 0.124], ["W", 0.8357, 0.0183, 0.0607], ["Se", 0.5039, 0.6843, 0.0028], ["Se", 0.501, 0.6868, 0.1239], ["W", 0.6697, 0.1865, 0.0606], ["Se", 0.3353, 0.8521, 0.9996], ["Se", 0.3367, 0.8564, 0.1211], ["W", 0.8351, 0.5189, 0.0624], ["Se", 0.5017, 0.1876, 0.9997], ["Se", 0.5009, 0.1859, 0.1213], ["W", 0.0018, 0.8532, 0.0618], ["Se", 0.6685, 0.519, 0.0012], ["Se", 0.668, 0.518, 0.1241], ["W", 0.0023, 0.3536, 0.0615], ["Se", 0.6692, 0.0197, 0.9989], ["Se", 0.6716, 0.0204, 0.1216], ["O", 0.8165, 0.6281, 0.8999], ["Nd", 0.4293, 0.8149, 0.3835], ["O", 0.2772, 0.8721, 0.3464], ["O", 0.2005, 0.5116, 0.7557], ["Nd", 0.8081, 0.5969, 0.5212], ["O", 0.042, 0.7443, 0.5474], ["Nd", 0.4613, 0.6713, 0.7639], ["N", 0.2708, 0.9835, 0.8685], ["Zn", 0.6803, 0.544, 0.7245], ["Nd", 0.2565, 0.3602, 0.7041], ["O", 0.5499, 0.0557, 0.2182], ["O", 0.6747, 0.1103, 0.6165], ["O", 0.6679, 0.5779, 0.5851], ["Zn", 0.4013, 0.3112, 0.3058], ["Nd", 0.2934, 0.5244, 0.478], ["Nd", 0.9002, 0.9374, 0.7403], ["Zn", 0.4125, 0.519, 0.3595], ["N", 0.0888, 0.9218, 0.6469], ["Zn", 0.0354, 0.5805, 0.5741], ["Nd", 0.4018, 0.6762, 0.8949], ["N", 0.0863, 0.142, 0.8811], ["Nd", 0.7161, 0.7574, 0.3058], ["Zn", 0.4742, 0.7948, 0.2212], ["Zn", 0.1805, 0.8762, 0.5989], ["O", 0.3966, 0.7847, 0.8254], ["Zn", 0.5958, 0.6992, 0.4475], ["O", 0.0791, 0.3533, 0.4988], ["O", 0.3203, 0.3541, 0.53], ["Nd", 0.8244, 0.4436, 0.8591], ["O", 0.6348, 0.4013, 0.4781], ["Nd", 0.7587, 0.3421, 0.6296], ["O", 0.9704, 0.8591, 0.8139], ["O", 0.4692, 0.2277, 0.3539], ["Zn", 0.9372, 0.1313, 0.5063], ["Zn", 0.1196, 0.1888, 0.3936], ["Zn", 0.4558, 0.3757, 0.4751], ["Nd", 0.5736, 0.1691, 0.4921], ["Nd", 0.6241, 0.0118, 0.8381], ["O", 0.5767, 0.0128, 0.3307], ["N", 0.3072, 0.7759, 0.2344], ["O", 0.7986, 0.7165, 0.6917], ["O", 0.6414, 0.845, 0.243], ["O", 0.0594, 0.3758, 0.6676], ["O", 0.3002, 0.1502, 0.2659], ["Zn", 0.2021, 0.1867, 0.4936], ["Nd", 0.9238, 0.2576, 0.7408], ["O", 0.2806, 0.0692, 0.7513], ["O", 0.5205, 0.6066, 0.8453], ["O", 0.247, 0.2158, 0.6421], ["Zn", 0.5416, 0.4613, 0.815], ["Nd", 0.1319, 0.3548, 0.5859], ["O", 0.4879, 0.7179, 0.5082], ["Zn", 0.2201, 0.6446, 0.2853], ["O", 0.8717, 0.4286, 0.5451], ["O", 0.8308, 0.6892, 0.3618], ["O", 0.9432, 0.3344, 0.8275], ["O", 0.6988, 0.2498, 0.4086], ["Zn", 0.1511, 0.4253, 0.3473], ["O", 0.2232, 0.2981, 0.342], ["Zn", 0.9722, 0.7367, 0.6706], ["O", 0.11, 0.8517, 0.4376], ["Nd", 0.6673, 0.4622, 0.3904], ["O", 0.8298, 0.0666, 0.8013], ["Nd", 0.1539, 0.6103, 0.6899], ["Nd", 0.7531, 0.0839, 0.2549], ["O", 0.2145, 0.6518, 0.4369], ["Zn", 0.6205, 0.2037, 0.3423], ["O", 0.5411, 0.5015, 0.3157], ["O", 0.9716, 0.3454, 0.3691], ["O", 0.4474, 0.0981, 0.6721], ["O", 0.9958, 0.2213, 0.246], ["N", 0.7393, 0.2854, 0.2865], ["O", 0.9653, 0.5737, 0.6412], ["O", 0.8294, 0.0549, 0.6913], ["Nd", 0.3804, 0.0038, 0.2762], ["O", 0.0678, 0.7286, 0.7332], ["Nd", 0.4195, 0.7302, 0.5991], ["Nd", 0.5308, 0.2366, 0.7419], ["Nd", 0.4674, 0.3789, 0.6038], ["Zn", 0.1232, 0.506, 0.8231], ["N", 0.3484, 0.8987, 0.5767], ["N", 0.6204, 0.2118, 0.874], ["O", 0.6137, 0.3968, 0.6742], ["Nd", 0.2585, 0.8675, 0.7914], ["Nd", 0.5953, 0.9951, 0.6925], ["Nd", 0.7718, 0.0844, 0.3908], ["O", 0.2057, 0.5939, 0.5556], ["N", 0.9718, 0.119, 0.5756], ["Zn", 0.9122, 0.4126, 0.3082], ["N", 0.6635, 0.8452, 0.607], ["O", 0.0923, 0.0124, 0.3596], ["Zn", 0.9719, 0.1866, 0.8452], ["Nd", 0.2382, 0.808, 0.4991], ["Zn", 0.2586, 0.3234, 0.8707], ["O", 0.6574, 0.8391, 0.3947], ["Zn", 0.8033, 0.0386, 0.6126], ["O", 0.4733, 0.4773, 0.7411], ["Zn", 0.0555, 0.0431, 0.6114], ["O", 0.9254, 0.8314, 0.2615], ["O", 0.3612, 0.1721, 0.4751], ["N", 0.3056, 0.6004, 0.3381], ["O", 0.5579, 0.2493, 0.5726], ["Zn", 0.257, 0.0535, 0.6788], ["Nd", 0.9236, 0.8718, 0.4205], ["O", 0.3437, 0.5028, 0.6307], ["O", 0.5077, 0.025, 0.7695], ["O", 0.8475, 0.0138, 0.3189], ["O", 0.0517, 0.6282, 0.8311], ["O", 0.3957, 0.7625, 0.6907], ["N", 0.0312, 0.5962, 0.2942], ["Zn", 0.4326, 0.1655, 0.8685], ["Nd", 0.0638, 0.6741, 0.3812], ["N", 0.736, 0.5206, 0.7932], ["O", 0.0954, 0.1851, 0.7576], ["Zn", 0.1036, 0.9865, 0.8618], ["O", 0.6829, 0.81, 0.7734], ["Zn", 0.7143, 0.7231, 0.6322], ["Nd", 0.0686, 0.069, 0.2811], ["O", 0.4246, 0.9653, 0.4447], ["Zn", 0.2416, 0.1837, 0.7907], ["O", 0.7283, 0.2426, 0.7141], ["Nd", 0.9149, 0.3781, 0.4621], ["O", 0.6277, 0.8575, 0.8925], ["O", 0.7823, 0.1349, 0.4767], ["N", 0.3872, 0.2894, 0.8353], ["O", 0.7654, 0.7719, 0.4873], ["N", 0.0436, 0.1032, 0.4533], ["Zn", 0.4784, 0.07, 0.6027], ["Zn", 0.6767, 0.8075, 0.5397], ["O", 0.2301, 0.4723, 0.8712], ["Zn", 0.9726, 0.7056, 0.27], ["Nd", 0.2938, 0.0501, 0.4005], ["O", 0.8873, 0.5576, 0.4374], ["Nd", 0.7466, 0.7677, 0.8555], ["Zn", 0.9352, 0.6717, 0.7885], ["N", 0.4782, 0.5123, 0.4261], ["H", 0.0405, 0.2812, 0.2186], ["H", 0.2452, 0.7465, 0.2044], ["H", 0.7068, 0.331, 0.262], ["H", 0.5484, 0.1037, 0.1889], ["H", 0.2661, 0.9274, 0.8986], ["H", 0.0642, 0.135, 0.9179], ["H", 0.6328, 0.2025, 0.9112], ["H", 0.8792, 0.6674, 0.927]]}, "structure_after_r2scan": {"lattice_angstrom": [[11.424, 0.0, 0.0], [-5.712, 9.894, 0.0], [0.0, 0.0, 26.986]], "sites_fractional": [["W", 0.2041, 0.7621, 0.0558], ["Se", 0.8683, 0.4272, 0.9929], ["Se", 0.8706, 0.4276, 0.1173], ["W", 0.3697, 0.0937, 0.0558], ["Se", 0.0366, 0.7616, 0.994], ["Se", 0.0365, 0.7611, 0.1177], ["W", 0.2041, 0.2609, 0.0554], ["Se", 0.8689, 0.9253, 0.994], ["Se", 0.8717, 0.929, 0.1185], ["W", 0.368, 0.5926, 0.0569], ["Se", 0.0372, 0.2607, 0.993], ["Se", 0.0376, 0.2624, 0.1164], ["W", 0.5362, 0.9292, 0.0567], ["Se", 0.2043, 0.5961, 0.9936], ["Se", 0.2003, 0.5928, 0.1176], ["W", 0.5365, 0.4283, 0.057], ["Se", 0.2044, 0.0941, 0.9935], ["Se", 0.2034, 0.0947, 0.1179], ["W", 0.704, 0.7608, 0.0573], ["Se", 0.3714, 0.4284, 0.994], ["Se", 0.3683, 0.426, 0.1186], ["W", 0.8709, 0.0936, 0.0554], ["Se", 0.5363, 0.7608, 0.9966], ["Se", 0.5351, 0.7611, 0.1187], ["W", 0.7041, 0.2607, 0.0556], ["Se", 0.3707, 0.9283, 0.9934], ["Se", 0.3691, 0.9281, 0.1182], ["W", 0.8689, 0.5938, 0.0557], ["Se", 0.5366, 0.2621, 0.9944], ["Se", 0.5372, 0.26, 0.1179], ["W", 0.0371, 0.9285, 0.0559], ["Se", 0.701, 0.5944, 0.9949], ["Se", 0.7042, 0.5939, 0.119], ["W", 0.036, 0.4278, 0.0546], ["Se", 0.7035, 0.0931, 0.9939], ["Se", 0.7064, 0.0952, 0.1177], ["O", 0.8233, 0.6078, 0.8979], ["Nd", 0.4153, 0.7949, 0.3853], ["O", 0.2716, 0.8547, 0.3478], ["O", 0.1955, 0.4891, 0.7572], ["Nd", 0.8034, 0.5812, 0.5267], ["O", 0.0396, 0.7252, 0.5475], ["Nd", 0.448, 0.6437, 0.7611], ["N", 0.2505, 0.947, 0.8596], ["Zn", 0.6739, 0.5236, 0.7249], ["Nd", 0.2436, 0.3335, 0.705], ["O", 0.548, 0.0582, 0.2224], ["O", 0.6726, 0.099, 0.6131], ["O", 0.6546, 0.5797, 0.5851], ["Zn", 0.4094, 0.2957, 0.3026], ["Nd", 0.2828, 0.5038, 0.4817], ["Nd", 0.8863, 0.9167, 0.7418], ["Zn", 0.4074, 0.5058, 0.3607], ["N", 0.0813, 0.9024, 0.6487], ["Zn", 0.0299, 0.5608, 0.5759], ["Nd", 0.3959, 0.6525, 0.89], ["N", 0.0691, 0.1122, 0.8797], ["Nd", 0.7154, 0.7637, 0.3176], ["Zn", 0.4636, 0.783, 0.2322], ["Zn", 0.1734, 0.855, 0.6005], ["O", 0.3932, 0.7648, 0.8231], ["Zn", 0.5829, 0.6793, 0.4535], ["O", 0.0652, 0.3356, 0.5004], ["O", 0.3063, 0.3349, 0.5331], ["Nd", 0.8027, 0.4085, 0.854], ["O", 0.625, 0.3956, 0.4832], ["Nd", 0.7479, 0.3237, 0.629], ["O", 0.9473, 0.8267, 0.8129], ["O", 0.4452, 0.1773, 0.3459], ["Zn", 0.9221, 0.1223, 0.5099], ["Zn", 0.0875, 0.1595, 0.399], ["Zn", 0.4411, 0.3581, 0.4775], ["Nd", 0.5642, 0.1628, 0.4938], ["Nd", 0.62, 0.9771, 0.833], ["O", 0.5754, 0.0023, 0.3372], ["N", 0.3008, 0.7754, 0.2353], ["O", 0.8002, 0.6995, 0.6955], ["O", 0.63, 0.8327, 0.2517], ["O", 0.0539, 0.3496, 0.6689], ["O", 0.2854, 0.138, 0.2658], ["Zn", 0.183, 0.1632, 0.4963], ["Nd", 0.9124, 0.2312, 0.7372], ["O", 0.2873, 0.0613, 0.7486], ["O", 0.4975, 0.5708, 0.8429], ["O", 0.2577, 0.2076, 0.6431], ["Zn", 0.5179, 0.4237, 0.8129], ["Nd", 0.1293, 0.3355, 0.5873], ["O", 0.4743, 0.6912, 0.5142], ["Zn", 0.212, 0.6452, 0.288], ["O", 0.8593, 0.4131, 0.5476], ["O", 0.824, 0.6808, 0.3669], ["O", 0.9279, 0.3072, 0.823], ["O", 0.688, 0.2528, 0.413], ["Zn", 0.1475, 0.4266, 0.3516], ["O", 0.1664, 0.2688, 0.3446], ["Zn", 0.9732, 0.7162, 0.6736], ["O", 0.1196, 0.8345, 0.4434], ["Nd", 0.6673, 0.4615, 0.3989], ["O", 0.8231, 0.0444, 0.7969], ["Nd", 0.1493, 0.5814, 0.6903], ["Nd", 0.7388, 0.0679, 0.2658], ["O", 0.2277, 0.6439, 0.4384], ["Zn", 0.6221, 0.1978, 0.3463], ["O", 0.5357, 0.4746, 0.3219], ["O", 0.9839, 0.4007, 0.3797], ["O", 0.4446, 0.0772, 0.671], ["O", 0.9584, 0.1577, 0.2355], ["N", 0.7438, 0.2779, 0.2906], ["O", 0.9599, 0.55, 0.6437], ["O", 0.8176, 0.0319, 0.6912], ["Nd", 0.3729, 0.9984, 0.2809], ["O", 0.0755, 0.7068, 0.7358], ["Nd", 0.4095, 0.7067, 0.6017], ["Nd", 0.5308, 0.2202, 0.7377], ["Nd", 0.4622, 0.3688, 0.6047], ["Zn", 0.1092, 0.4789, 0.8238], ["N", 0.3431, 0.874, 0.5816], ["N", 0.606, 0.1664, 0.8729], ["O", 0.6075, 0.3836, 0.672], ["Nd", 0.2789, 0.8643, 0.7794], ["Nd", 0.5886, 0.9774, 0.6876], ["Nd", 0.7398, 0.0472, 0.4013], ["O", 0.1992, 0.5713, 0.5567], ["N", 0.968, 0.1022, 0.5775], ["Zn", 0.9041, 0.425, 0.3106], ["N", 0.648, 0.8274, 0.6124], ["O", 0.0878, 0.9936, 0.3671], ["Zn", 0.9633, 0.1645, 0.8415], ["Nd", 0.2442, 0.7894, 0.5027], ["Zn", 0.2445, 0.2973, 0.8714], ["O", 0.6356, 0.816, 0.3986], ["Zn", 0.7942, 0.0208, 0.6115], ["O", 0.458, 0.4478, 0.7416], ["Zn", 0.0333, 0.0065, 0.6104], ["O", 0.9139, 0.8392, 0.2709], ["O", 0.3487, 0.1582, 0.4747], ["N", 0.3096, 0.5931, 0.335], ["O", 0.5474, 0.2362, 0.5735], ["Zn", 0.2552, 0.0452, 0.6755], ["Nd", 0.9315, 0.8438, 0.4311], ["O", 0.3316, 0.4866, 0.635], ["O", 0.5122, 0.0091, 0.7663], ["O", 0.8387, 0.012, 0.3307], ["O", 0.0249, 0.5863, 0.8375], ["O", 0.3846, 0.746, 0.6949], ["N", 0.0284, 0.6065, 0.3002], ["Zn", 0.4183, 0.1243, 0.8665], ["Nd", 0.0625, 0.6503, 0.388], ["N", 0.7164, 0.4891, 0.7929], ["O", 0.0854, 0.1566, 0.7572], ["Zn", 0.088, 0.959, 0.8573], ["O", 0.6695, 0.7842, 0.7744], ["Zn", 0.7096, 0.7157, 0.6402], ["Nd", 0.0617, 0.0678, 0.2905], ["O", 0.4267, 0.9529, 0.4488], ["Zn", 0.234, 0.1595, 0.7911], ["O", 0.7243, 0.2263, 0.7103], ["Nd", 0.9007, 0.3653, 0.4651], ["O", 0.6265, 0.8264, 0.8899], ["O", 0.7658, 0.1317, 0.4818], ["N", 0.3724, 0.2563, 0.8398], ["O", 0.7551, 0.7463, 0.49], ["N", 0.0148, 0.0731, 0.4587], ["Zn", 0.4731, 0.0535, 0.6008], ["Zn", 0.6603, 0.76, 0.5476], ["O", 0.2134, 0.445, 0.875], ["Zn", 0.9666, 0.7188, 0.2835], ["Nd", 0.2878, 0.0273, 0.4037], ["O", 0.881, 0.5591, 0.4444], ["Nd", 0.7257, 0.7213, 0.8497], ["Zn", 0.9428, 0.6544, 0.7912], ["N", 0.4649, 0.495, 0.4283], ["H", 0.009, 0.2279, 0.2118], ["H", 0.2456, 0.7468, 0.2036], ["H", 0.7033, 0.3097, 0.2639], ["H", 0.5641, 0.1303, 0.2], ["H", 0.2361, 0.8681, 0.8818], ["H", 0.0366, 0.0962, 0.9156], ["H", 0.6205, 0.1508, 0.9094], ["H", 0.9206, 0.6633, 0.8974]]}, "definitions": "The barrier for holes is the channel's valence edge less the insulator's, and that for electrons is the insulator's conduction edge less the channel's. By our own rule, the glass's valence edge passes over one filled level for every 20 anions, which in oxides usually puts it 0.2 to 0.7 eV under the highest, and with nitrogen can put it further. Its conduction edge passes over up to as many empty levels that are spread over fewer than ten atoms.", "run_times": ["r²SCAN and HSE06 on the channel in our DFT code, 2 runs (3 to 12 atoms): 24 to 45 s each on 16 vCPUs (AMD EPYC, Intel Xeon).", "melt, quench and vibrations of the glass with PET-MAD, 6 runs (111 atoms): 987 to 1,291 s each on 4 vCPUs (Intel Xeon).", "r²SCAN relaxation of the glass in our DFT code, with no result: 482 s on 16 vCPUs (AMD EPYC).", "r²SCAN relaxation of the glass in our DFT code, 5 runs (111 atoms): 195 to 603 s each on 16 vCPUs (AMD EPYC).", "levels of the glass in our DFT code, once with HSE06 and twice with dielectric-dependent PBE0, 5 runs (111 atoms): 433 to 662 s each on 16 vCPUs (AMD EPYC, Intel Xeon).", "melt and quench of the film with PET-MAD, 16 runs (144 atoms): 1,011 to 2,957 s each on 4 vCPUs (AMD EPYC, Intel Xeon).", "relaxation of the sheet on the film with PET-MAD and D3, 16 runs (180 atoms): 258 to 596 s each on 4 vCPUs (AMD EPYC, Intel Xeon).", "r²SCAN+rVV10 relaxation of the stack in our DFT code, 16 runs (180 atoms): 125 to 251 s each on 16 vCPUs (AMD EPYC)."]}